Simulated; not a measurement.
{"formula": "Co2TiSn", "space_group": "Fm-3m", "property": "relaxed structure and ground state", "method": {"name": "revPBE", "program": "dft", "in_general": "The crystal is relaxed with density functional theory in a plane-wave PAW code, using revPBE, a GGA functional, with spin. DFT starts from a learned potential's guess (PET-MAD or PET-OMat) where that lies near the starting structure, and from the starting structure too where the guess goes far. A few collinear magnetic orders are tried wherever a moment survives, and the relaxation keeps the starting symmetry unless such an order lowers it. All this is at 0 K, for perfectly ordered crystals, without zero-point energy, spin–orbit coupling, a Hubbard U or long-range dispersion forces."}, "structure": {"cell": {"a": 6.128}, "sites": [["Co", "8c", 0.25, 0.25, 0.25], ["Ti", "4a", 0, 0, 0], ["Sn", "4b", 0.5, 0.5, 0.5]], "relaxed_in": "revPBE", "starting_structure": "a measured one from the Crystallography Open Database", "before_relaxation": {"space_group": "Fm-3m", "cell": {"a": 6.076}, "sites": [["Co", "8c", 0.25, 0.25, 0.25], ["Ti", "4a", 0, 0, 0], ["Sn", "4b", 0.5, 0.5, 0.5]]}}, "values": {"volume_Å3_per_atom": 14.38, "density_g_per_cm3": 8.21, "formation_energy_eV_per_atom": -0.344, "band_gap_eV": 0.0, "magnetic_order": "ferromagnetic", "net_spin_moment_μB_per_formula_unit": 2.0, "largest_atomic_spin_moment_μB": 1.09}, "measured": ["Measured at an unlisted temperature: a = 6.076 Å (Journal of Magnetism and Magnetic Materials 30, 374, 1983; COD 1525529). The relaxed volume is 2.6% larger."], "notes_on_the_results": {"notes": ["Relaxed Co₂TiSn: space group Fm-3m, 4 atoms in the primitive cell, 14.38 Å³ per atom, 8.21 g/cm³", "Neighbours: Co has 4 Ti at 2.65 Å, 4 Sn at 2.65 Å and 6 Co at 3.06 Å. Ti has 8 Co at 2.65 Å and 6 Sn at 3.06 Å. Sn has 8 Co at 2.65 Å and 6 Ti at 3.06 Å.", "Formation energy: −0.344 eV per atom, from ferromagnetic hcp Co (space group P6_3/mmc), hcp Ti (space group P6_3/mmc) and grey Sn (space group Fd-3m).", "Magnetism: ferromagnetic, with a net moment of 2.00 μB per formula unit (μ₀M = 0.405 T). The moments within atomic spheres, whose radii are about 0.4 of each atom's shortest bond and so grow with it, are Co 1.09, Ti −0.07 μB.", "This is the lowest state found from eight collinear starts. On the structure relaxed from parallel spins, rougher runs with fewer k-points give the states these energies in meV per Co, by the share of Co–Co pairs that are opposed: parallel, 0; 1/6 at 3.06 Å, +43; half at 3.06 Å, +78; 1/3 at 3.06 Å, +80. With each relaxed and with the full k-points, the best other state of short period lies 71 meV per Co higher. An order that turns over less often, as with two layers up and two down, or unevenly, as with one spin in four, lies closer to parallel spins, at +43 meV per Co in the rougher runs, but isn't counted as the best other state. The list leaves out further states, from +98 up.", "Band gap (revPBE): none, so it is a metal. Its electrons could fill whole bands, but these overlap the next by at least 0.75 eV. The density of states at the Fermi level, averaged over about 0.1 eV, is 0.26 per eV per atom. Its spin polarisation is 100%, in favour of the majority spin. It is a half-metal: the minority spin has a gap of 0.54 eV, with the Fermi level 0.22 eV above the gap's lower edge."]}, "run_times": {"this_calculation": ["revPBE single point, 9 runs: from 3 s (4 atoms, 6×6×6 k-mesh, spin-polarised) to 12 s (8 atoms, 720 k-points, spin-polarised) on 4 vCPUs (AMD EPYC), summing to 52 s.", "revPBE relaxation, 3 runs (spin-polarised): from 5 s (4 atoms, 9×9×9 k-mesh, 5 steps) to 16 s (8 atoms, 360 k-points, 7 steps) on 4 vCPUs (AMD EPYC), summing to 29 s.", "revPBE single point, 2 runs (4 atoms, 8×8×8 k-mesh, spin-polarised, light settings): 5 to 11 s each on 4 vCPUs (AMD EPYC).", "revPBE single point with band energies, 2 runs (4 atoms, 15×15×15 k-mesh, spin-polarised): 5 s (bands at 11 k-points) and 9 s (bands at 132 k-points) on 4 vCPUs (AMD EPYC).", "Together these used 7.4 vCPU-minutes."]}}